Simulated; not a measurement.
{"formula": "K2PtCl6", "space_group": "Fm-3m", "property": "point defect", "of": {"defect": "Pt on K's site"}, "method": {"name": "r²SCAN+rVV10 supercell at one k-point, searched from several starting structures in PBEsol, corrected for its size, and set against HSE06's band edges", "program": "VASP 6.6.1, with our DFT code for the band edges and the permittivity, and pydefect 0.10.1 for the correction"}, "notes": ["Charges from +3 to −1 were calculated, in a supercell of 54 atoms whose images lie 11.8 Å apart. There, at one mean-value k-point, away from Γ, VASP relaxed 15 defect structures with PBEsol, and then, with r²SCAN+rVV10, the best at each charge that the defect held. A relaxation stops, often at its first step in the second functional, once it is predicted to gain under 4 meV more in the first or 8 meV in the second, and that gain is counted. One that runs out of steps may have up to 50 meV left. The size correction (after Kumagai and Oba) uses a static permittivity of 6.7.", "The remaining notes are on the crystal's structure and ground state.", "In our tests on compounds of Rh, Ir, Pd, Pt or Au with oxygen or a halogen, the gap in r²SCAN+rVV10 was typically 30 to 50% narrower than HSE06's, which may itself be too wide.", "With spin–orbit coupling a gap in r²SCAN+rVV10 is usually too narrow, so it needn't be nearer the real one than the gap without."], "caution": "Some of these results are doubtful; see the notes after them.", "structure": {"cell": {"a": 9.661}, "sites": [["K", "8c", 0.25, 0.25, 0.25], ["Pt", "4a", 0, 0, 0], ["Cl", "24e", 0.2407, 0, 0]], "relaxed_in": "r²SCAN+rVV10", "starting_structure": "a measured one from the Crystallography Open Database"}, "values": {"stable_charges": null, "transition_levels": null, "formation_energy_with_fermi_level_at_valence_band_top_eV": null, "formation_energy_with_fermi_level_in_mid_gap_eV": null}, "ground_state": {"method": "r²SCAN+rVV10", "program": "our DFT code", "energy_above_hull_meV_per_atom": 0, "magnetic_order": "none"}, "notes_on_the_results": {"notes": ["The band edges are HSE06's, by our DFT code, 3.1 eV apart. Aligned by the mean electrostatic potential, HSE06's valence-band top lies 0.73 eV below r²SCAN+rVV10's, and its conduction-band bottom 0.40 eV above r²SCAN+rVV10's, whose gap is 1.93 eV with the supercell's settings. These values leave out spin–orbit coupling, which narrows the ground state's gap by 0.13 eV. Unless it is said below, a deep level stays put while those edges move, so its depth changes by that edge's shift.", "The defect's levels aren't settled, since at a charge of +3 the whole cell rearranged. Started from the same rearrangement, the perfect supercell gains nothing that matters in PBEsol, so the rearrangement is the defect's own, and reaches too far for this cell.", "The study goes on without counting those runs of the defect, so none of the numbers below is settled. That leaves no calculated state at a charge of +3, though one there may be stable. It may lie far lower, so any formation energy below may be far too high, and any charge beyond those that were calculated is a guess. As the Fermi level rises through the gap, the defect's charge goes from +1 to 0. (+1/0) lies 2.15 eV above the valence-band top and 0.92 eV below the conduction-band bottom: its electron traps itself on a single Pt (one with 4 Cl neighbours). That comes from the closed shell's own orbital, counted from the band edge, which avoids the self-interaction that spreads such a carrier. This level moves with that edge, so HSE06's shift is no part of its depth.", "At a charge of +1, it has 4 Cl at 2.31 Å, where K had 12 Cl at 3.42 Å (of which 8 Cl are now 4.13 to 5.12 Å away), and lies 2.1 Å off the site. At a charge of 0 the defect has the trapped electron. 62% of its orbital is on one Pt, with 34% in all on four Cl nearby. The Pt's 4 bonds to Cl, of 2.31 Å, lengthen by 0.13 Å.", "Formation energy, not settled: 1.83 eV with the Fermi level in mid-gap (0.30 eV at the valence-band top and 2.44 eV at the conduction-band bottom), with chemical potentials, counted from the elements at 0 K, of 0.00 eV for Pt and −3.45 eV for K, in equilibrium with elemental Pt and solid KCl from the Materials Project. By these energies the crystal can't form from Cl₂ at 1000 K and 1 bar (−1.20 eV for Cl), so the growth that needs the least of that gas is taken, whether or not it is the best.", "At a charge of 0 the defect can capture a hole from the valence-band top, which frees 2.15 eV. Its luminescence isn't settled, since its levels aren't, so these numbers are only for information. The atoms then move, by 3.5 amu^½ Å in mass-weighted distance, and give 0.71 eV to phonons, so the emission peaks at 1.44 eV. Of that relaxation, 0.20 eV is the correction for the cell's size, mostly for the ions' polarisation beyond it. The motion and its forces are only those within the cell. By the forces that set off that motion, the phonons' mean energy is 32 meV, and so the Huang–Rhys factor is 22. That makes the band 0.35 eV wide at half its height in the cold, and 0.48 eV at 300 K. The two states' parabolas cross 0.74 eV up, which is the classical barrier to capture without light. Any error in HSE06's gap passes into these energies.", "At a charge of +3 and +1 at least one starting structure didn't settle, or rearranged the whole cell, and is left out. Where Pt has a partly filled d or f shell, its levels are less sure, since r²SCAN misplaces such a shell.", "These further numbers aren't settled. A state at a charge of +3 isn't counted, since the whole cell rearranged. If it is counted, then by r²SCAN+rVV10's own states, at +3, +1, 0 and −1, without the trapped one, the uncounted state at a charge of +3 misses being stable by 0.94 eV.", "Each charge's spin was chosen at a k-point that splits degenerate levels, and in PBEsol unless another came close there, so a higher one may be the true one. At a charge of +1 it has moved so far that it is really an interstitial beside a vacancy. Only the nearest neighbours are listed, so longer bonds may be left out.", "The remaining notes are on the crystal's structure and ground state.", "An estimate puts this formula's other structure higher. It rests on a stored DFT result in our DFT code's r²SCAN, shifted by a fit to the scale of our DFT code's r²SCAN+rVV10. Only the shift depends on a structure that a learned potential relaxed."], "on_the_method": {"known_error": "This sort of defect wasn't checked systematically, but donors' levels deeper than 0.1 eV were 0.4 eV from measured ones on average, and anion vacancies' 0.6 eV; formation energies were 0.5 eV off for Schottky and Frenkel pairs, nearly all in halides, and a like calculation of neutral oxygen vacancies was 0.8 eV off."}}, "run_times": {"this_property": ["Our DFT code, r²SCAN single point, 2 runs (9 atoms): 4 s (4×4×4 k-mesh) and 6 s (6×6×6 k-mesh) on 4 vCPUs (AMD EPYC).", "Our DFT code, r²SCAN single point with band energies, 2 runs (9 atoms, 4×4×4 k-mesh): 5 s (bands at 20 k-points) and 6 s (bands at 3 k-points) on 4 vCPUs (AMD EPYC).", "Our DFT code, HSE06 single point (9 atoms, 4×4×4 k-mesh): 14 s on 16 vCPUs (Intel Xeon).", "Our DFT code, r²SCAN single point with band energies (9 atoms, 5×5×5 k-mesh, bands at 4 k-points): 5 s on 4 vCPUs (Intel Xeon).", "Our DFT code, r²SCAN DFPT Γ-point phonons, permittivity and Born charges with their ground state (9 atoms, 4×4×4 k-mesh, further k-points of its own for the field's response): 19 s on 16 vCPUs (Intel Xeon).", "pydefect, finite-size charge corrections, 19 runs: 2 to 3 s each on 4 vCPUs, summing to 47 s.", "Its runs, timed or not, include those on the perfect crystal, and any on an element, but not those behind its hull of competing phases."]}}